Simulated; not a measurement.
{"material": "amorphous Hf₂Tb₂O₇ on monolayer MoS₂", "family": "amorphous insulators on monolayer channels", "design": {"channel": "MoS2", "host": "Hf", "guest": "Tb", "share": 0.5, "nitrogen": 0}, "what": "one periodic stack of amorphous Hf₂Tb₂O₇ and monolayer MoS₂, with two interfaces", "formula": "Hf20Mo12Tb20H8O74S24", "method": "A stack is periodic, with one perfect trigonal prismatic sheet of 12 formula units between the two faces of a film of the insulator. The film was melted and quenched alone by the learned potential PET-MAD, with every mass set to 25 u, and four hydrogens on each face, which extra anions balance (two H₂O in an oxide). Restraints kept it within 21 Å, the anions apart, and each hydrogen on an anion near its face. That potential, with D3's dispersion, laid the sheet on the film and set the stack's height. Then r²SCAN+rVV10 relaxed its atoms for up to about eight steps at Γ, and r²SCAN at one other k-point lined up the sheet and the film's middle by the potentials at their atoms. The insulator's edges are medians over 6 cells of the glass alone, which PET-MAD quenched and r²SCAN relaxed. They are from PBE0 with 1/ε∞ of exact exchange, in one snapshot of PET-MAD's zero-point and 300 K vibrations. The sheet is cut from the 2H crystal, as r²SCAN+rVV10 relaxes that. Its edges are the free sheet's in HSE06, each moved as spin–orbit coupling moves r²SCAN's. The code is our DFT code, but for the crystal, the spin–orbit shifts and the glass's ε∞, which are VASP's.", "check_against_measurements": {"summary": "This method failed its check, against 20 barriers for holes by photoemission on MoS₂ and WS₂ of one or more layers. A change of insulator was 1.31 eV off (root mean square), where 0.5 was allowed and predicting no change gives 1.28. The values were 1.0 eV off, and the worst, one each of TiO₂ and ZnO, 2.5 eV. Three changes of channel on silica were 0.95 eV off, against 0.57. Six conduction edges by internal photoemission were from 0.4 eV too low to 1.4 eV too high. These figures are from before hydrogen was tethered to the anions in the melt. The channel's gap, which the barrier for electrons subtracts, is unchecked, as are the density, the permittivity and the bonds.", "properties": {}}, "known_limit": "Where our DFT code holds a lanthanide's 4f shell in the core, it uses pslibrary's PAW files with an added f projector. That projector was set by agreement with VASP, so a repeat in VASP isn't wholly independent.", "caveats": ["The barriers rest on the dipoles of the film's faces, which the potential and the assumed amount of hydrogen set, and the standard errors leave that out. The potential feels no long-range field, and nothing keeps a film unpolarised. So a stack's barriers are for the film's middle, between faces whose own can differ by 2 eV. An insulator that is grown on a sheet may meet it quite differently, and its screening of the sheet's gap isn't included.", "A stack has a gap if r²SCAN gives it over 0.3 eV at its one k-point. The others are averaged in, and the mean is unsound if they are the majority.", "The learned potential treated Tb as Y. DFT has Tb with its 4f shell in the core, so the edges leave out any 4f levels.", "By our own rule, a cell is partly crystallised if its cations' strongest Bragg peak is over half a perfect crystal's. Glassy ones have 0.15 to 0.4 of it, and some lie between.", "The hybrid's gaps of these glasses can miss those of real films by about 2 eV either way. Silica's is 9.9 eV against a measured 8.9 (Afanas'ev and Stesmans, 2000).", "The quick quench leaves defects in some films, such as molecules of water, or silicon with under four anions."], "against_photoemission": "This very pair wasn't compared. In the check's Hf₀.₆₄Al₀.₃₆O₁.₈₂ on multilayer MoS₂, the barrier for holes is 0.34 eV below one group's measured value. In the check's HfO₂ on multilayer MoS₂, the barrier for holes is 0.19 eV above the median of 2 series of measurements (whose values span 0.2 eV). This design may miss by another amount.", "this_stack": {"electron_barrier_ev": 3.545, "hole_barrier_ev": 0.378, "r2scan_gap_at_one_k_point_ev": 1.433}, "mean_of_all_stacks": {"electron_barrier_ev": 3.179, "hole_barrier_ev": 0.745, "percent_with_a_gap": 100.0}, "partly_crystallised": false, "strongest_bragg_peak_of_the_cations": 0.352, "closest_pair_across_without_hydrogen": {"atoms": "S–O", "angstrom": 2.78}, "hydrogens_on_no_anion": 0, "oxygens_with_two_or_more_hydrogens": 0, "quench_ps": 14.1, "structure_from_learned_potential": {"lattice_angstrom": [[11.0, 0.0, 0.0], [-5.5, 9.526, 0.0], [0.0, 0.0, 23.354]], "sites_fractional": [["Mo", 0.1372, 0.6529, 0.0677], ["S", 0.8079, 0.3217, 0.9976], ["S", 0.8061, 0.3223, 0.1314], ["Mo", 0.3065, 0.99, 0.0664], ["S", 0.9755, 0.657, 0.9995], ["S", 0.9702, 0.6532, 0.1334], ["Mo", 0.1408, 0.1546, 0.0659], ["S", 0.8105, 0.8233, 0.0003], ["S", 0.8075, 0.8216, 0.1334], ["Mo", 0.3055, 0.4871, 0.066], ["S", 0.9746, 0.1552, 0.9997], ["S", 0.9737, 0.1566, 0.132], ["Mo", 0.4754, 0.8235, 0.0664], ["S", 0.1396, 0.4889, 0.9998], ["S", 0.1364, 0.4856, 0.1323], ["Mo", 0.4749, 0.3223, 0.0646], ["S", 0.14, 0.9875, 0.9997], ["S", 0.1406, 0.9888, 0.1335], ["Mo", 0.6424, 0.6548, 0.0659], ["S", 0.3069, 0.322, 0.9988], ["S", 0.3093, 0.3211, 0.1314], ["Mo", 0.8075, 0.9885, 0.0662], ["S", 0.4734, 0.656, 0.0003], ["S", 0.4743, 0.6551, 0.132], ["Mo", 0.641, 0.1557, 0.0645], ["S", 0.3039, 0.8194, 0.0029], ["S", 0.308, 0.8234, 0.133], ["Mo", 0.8069, 0.4878, 0.0646], ["S", 0.4721, 0.1539, 0.9983], ["S", 0.4758, 0.1577, 0.1318], ["Mo", 0.9747, 0.8222, 0.0669], ["S", 0.6405, 0.4886, 0.9979], ["S", 0.6415, 0.4871, 0.1315], ["Mo", 0.9722, 0.3214, 0.0652], ["S", 0.641, 0.9872, 0.9991], ["S", 0.6417, 0.9917, 0.1321], ["O", 0.251, 0.8088, 0.6461], ["Hf", 0.1404, 0.8748, 0.779], ["O", 0.6615, 0.9758, 0.3936], ["O", 0.5929, 0.9134, 0.2626], ["O", 0.3866, 0.0227, 0.2847], ["O", 0.8795, 0.2743, 0.4141], ["Tb", 0.5898, 0.475, 0.8483], ["Tb", 0.342, 0.2791, 0.7458], ["O", 0.8844, 0.2435, 0.2819], ["O", 0.938, 0.8165, 0.4028], ["Tb", 0.4478, 0.1763, 0.3508], ["O", 0.0091, 0.9525, 0.7616], ["Hf", 0.0344, 0.6711, 0.6457], ["O", 0.4188, 0.7186, 0.4499], ["O", 0.2229, 0.0274, 0.3668], ["O", 0.6894, 0.3264, 0.4815], ["Hf", 0.7828, 0.688, 0.5716], ["Tb", 0.4329, 0.0842, 0.839], ["Tb", 0.8899, 0.9184, 0.6793], ["Tb", 0.3776, 0.8789, 0.505], ["O", 0.4318, 0.5051, 0.782], ["O", 0.8631, 0.6216, 0.5], ["Tb", 0.9164, 0.4411, 0.5366], ["O", 0.3698, 0.3087, 0.3067], ["O", 0.6258, 0.6271, 0.5117], ["O", 0.0278, 0.86, 0.2921], ["O", 0.012, 0.0678, 0.4502], ["Hf", 0.2033, 0.262, 0.62], ["Tb", 0.8215, 0.6831, 0.3183], ["O", 0.6477, 0.0105, 0.5024], ["Hf", 0.0329, 0.0074, 0.3647], ["O", 0.662, 0.6896, 0.8841], ["O", 0.8485, 0.5184, 0.2803], ["Hf", 0.6737, 0.3498, 0.653], ["O", 0.8621, 0.0429, 0.8678], ["O", 0.4199, 0.272, 0.8326], ["O", 0.4685, 0.3825, 0.4667], ["O", 0.0939, 0.2235, 0.3618], ["O", 0.7435, 0.3951, 0.8406], ["O", 0.9836, 0.7155, 0.8388], ["Hf", 0.2398, 0.6028, 0.4009], ["O", 0.8304, 0.4343, 0.7113], ["O", 0.5828, 0.1472, 0.6812], ["O", 0.2333, 0.4347, 0.4442], ["Hf", 0.6713, 0.1467, 0.4381], ["O", 0.5617, 0.3397, 0.583], ["Hf", 0.4913, 0.5045, 0.3411], ["O", 0.3224, 0.0434, 0.7517], ["O", 0.972, 0.2681, 0.523], ["Hf", 0.7301, 0.044, 0.314], ["O", 0.8348, 0.543, 0.6077], ["Tb", 0.9629, 0.3335, 0.6968], ["O", 0.011, 0.0997, 0.6105], ["O", 0.2124, 0.9462, 0.859], ["O", 0.7295, 0.6106, 0.7812], ["Tb", 0.8057, 0.0872, 0.5743], ["Hf", 0.4562, 0.2251, 0.5182], ["O", 0.1987, 0.7638, 0.383], ["O", 0.4157, 0.0474, 0.5616], ["O", 0.8236, 0.2885, 0.614], ["O", 0.259, 0.1963, 0.5425], ["O", 0.2614, 0.5836, 0.8692], ["Tb", 0.3955, 0.5369, 0.5111], ["O", 0.256, 0.4634, 0.2417], ["O", 0.4121, 0.7376, 0.5613], ["O", 0.1251, 0.1738, 0.2495], ["Tb", 0.6402, 0.995, 0.7291], ["O", 0.4225, 0.9115, 0.8968], ["Tb", 0.2532, 0.5692, 0.771], ["O", 0.001, 0.4354, 0.7947], ["Hf", 0.2108, 0.8725, 0.3092], ["O", 0.9892, 0.8233, 0.6086], ["O", 0.6159, 0.0759, 0.8119], ["O", 0.3717, 0.5968, 0.3408], ["O", 0.4653, 0.0946, 0.4446], ["O", 0.7047, 0.8289, 0.7524], ["O", 0.1306, 0.556, 0.6912], ["O", 0.8559, 0.9648, 0.3217], ["O", 0.2405, 0.722, 0.2641], ["O", 0.0769, 0.471, 0.3388], ["O", 0.1, 0.5814, 0.5848], ["O", 0.6688, 0.1998, 0.3482], ["Hf", 0.0303, 0.7143, 0.4419], ["O", 0.8504, 0.154, 0.7512], ["Tb", 0.1981, 0.7468, 0.8841], ["Tb", 0.3693, 0.0327, 0.6533], ["O", 0.7094, 0.7006, 0.6484], ["Tb", 0.0648, 0.9873, 0.5309], ["O", 0.0012, 0.7136, 0.7252], ["O", 0.8615, 0.548, 0.3928], ["O", 0.2898, 0.4639, 0.5935], ["O", 0.7432, 0.9829, 0.6528], ["O", 0.5996, 0.4066, 0.3673], ["O", 0.6464, 0.6489, 0.3978], ["O", 0.8271, 0.8817, 0.535], ["O", 0.4283, 0.6723, 0.697], ["Tb", 0.8269, 0.2234, 0.8331], ["Hf", 0.0425, 0.2646, 0.4453], ["Hf", 0.0881, 0.3151, 0.2911], ["O", 0.1747, 0.322, 0.7012], ["O", 0.5501, 0.4176, 0.6994], ["Tb", 0.4396, 0.7021, 0.2564], ["Tb", 0.6743, 0.8303, 0.4564], ["O", 0.5981, 0.6219, 0.2786], ["O", 0.1585, 0.8642, 0.4961], ["Hf", 0.5857, 0.6204, 0.7216], ["Hf", 0.6774, 0.5034, 0.4468], ["Hf", 0.8873, 0.5409, 0.7871], ["O", 0.084, 0.5662, 0.4615], ["Tb", 0.8373, 0.8392, 0.8246], ["O", 0.2401, 0.7552, 0.7928], ["O", 0.2943, 0.1764, 0.6601], ["Hf", 0.8577, 0.3985, 0.3374], ["Hf", 0.295, 0.6418, 0.6291], ["H", 0.2913, 0.2534, 0.2804], ["H", 0.2707, 0.4136, 0.2108], ["H", 0.1606, 0.6282, 0.2676], ["H", 0.0755, 0.077, 0.2382], ["H", 0.6259, 0.7157, 0.9164], ["H", 0.8879, 0.0498, 0.9076], ["H", 0.4978, 0.8949, 0.8869], ["H", 0.2828, 0.528, 0.8943]]}, "structure_after_r2scan": {"lattice_angstrom": [[11.0, 0.0, 0.0], [-5.5, 9.526, 0.0], [0.0, 0.0, 23.354]], "sites_fractional": [["Mo", 0.1163, 0.6746, 0.0682], ["S", 0.7845, 0.3408, 0.9993], ["S", 0.7837, 0.341, 0.1337], ["Mo", 0.2836, 0.0092, 0.0666], ["S", 0.9521, 0.6754, 0.9998], ["S", 0.9492, 0.6738, 0.1346], ["Mo", 0.1167, 0.1736, 0.0658], ["S", 0.786, 0.8432, 0.0006], ["S", 0.7839, 0.8403, 0.1342], ["Mo", 0.2832, 0.5077, 0.0656], ["S", 0.9493, 0.1747, 0.0001], ["S", 0.9517, 0.1753, 0.1338], ["Mo", 0.452, 0.8433, 0.067], ["S", 0.116, 0.5093, 0.9999], ["S", 0.1171, 0.5073, 0.1336], ["Mo", 0.4522, 0.341, 0.0648], ["S", 0.1166, 0.0071, 0.9992], ["S", 0.1174, 0.0087, 0.1335], ["Mo", 0.619, 0.6741, 0.0661], ["S", 0.2833, 0.341, 0.9983], ["S", 0.2856, 0.3396, 0.1305], ["Mo", 0.7838, 0.0083, 0.0676], ["S", 0.452, 0.6766, 0.9998], ["S", 0.4511, 0.6735, 0.1323], ["Mo", 0.6177, 0.1743, 0.0662], ["S", 0.2824, 0.8409, 0.0023], ["S", 0.2846, 0.8439, 0.1343], ["Mo", 0.7845, 0.5075, 0.0664], ["S", 0.4509, 0.1727, 0.9984], ["S", 0.4515, 0.1761, 0.1331], ["Mo", 0.9514, 0.8415, 0.0671], ["S", 0.6192, 0.5076, 0.9986], ["S", 0.6173, 0.5063, 0.1328], ["Mo", 0.9502, 0.3416, 0.0668], ["S", 0.6185, 0.0076, 0.9999], ["S", 0.6178, 0.0101, 0.1341], ["O", 0.2532, 0.8003, 0.6437], ["Hf", 0.1488, 0.8686, 0.7792], ["O", 0.6728, 0.9732, 0.3927], ["O", 0.6022, 0.9128, 0.2605], ["O", 0.3934, 0.024, 0.2845], ["O", 0.8867, 0.2768, 0.4189], ["Tb", 0.5956, 0.4671, 0.8468], ["Tb", 0.3463, 0.2693, 0.7464], ["O", 0.8927, 0.2403, 0.2828], ["O", 0.9433, 0.8118, 0.4032], ["Tb", 0.4553, 0.176, 0.3528], ["O", 0.0208, 0.9491, 0.7628], ["Hf", 0.0373, 0.6575, 0.6464], ["O", 0.4283, 0.7121, 0.4497], ["O", 0.2282, 0.0238, 0.3685], ["O", 0.6919, 0.3209, 0.4811], ["Hf", 0.7897, 0.6801, 0.5711], ["Tb", 0.44, 0.0762, 0.8392], ["Tb", 0.9, 0.909, 0.6788], ["Tb", 0.3822, 0.873, 0.5036], ["O", 0.442, 0.4973, 0.7825], ["O", 0.8715, 0.617, 0.4992], ["Tb", 0.9234, 0.4334, 0.5343], ["O", 0.3708, 0.3074, 0.3084], ["O", 0.6336, 0.618, 0.5106], ["O", 0.0371, 0.86, 0.292], ["O", 0.0107, 0.0589, 0.4504], ["Hf", 0.2108, 0.2574, 0.6199], ["Tb", 0.8272, 0.6801, 0.3189], ["O", 0.6535, 0.0052, 0.5014], ["Hf", 0.0377, 0.0027, 0.3655], ["O", 0.6674, 0.6812, 0.886], ["O", 0.8592, 0.5161, 0.2794], ["Hf", 0.681, 0.3434, 0.6513], ["O", 0.8726, 0.0359, 0.8678], ["O", 0.4223, 0.2622, 0.8353], ["O", 0.4744, 0.3752, 0.4618], ["O", 0.0949, 0.2164, 0.362], ["O", 0.7485, 0.3844, 0.8381], ["O", 0.9916, 0.705, 0.8384], ["Hf", 0.2472, 0.5991, 0.4022], ["O", 0.8451, 0.4371, 0.7067], ["O", 0.5911, 0.1412, 0.6804], ["O", 0.2387, 0.4284, 0.4432], ["Hf", 0.6768, 0.1401, 0.4373], ["O", 0.566, 0.3368, 0.5826], ["Hf", 0.5, 0.5023, 0.3424], ["O", 0.3321, 0.0363, 0.7525], ["O", 0.9899, 0.2637, 0.5256], ["Hf", 0.7393, 0.0399, 0.313], ["O", 0.8407, 0.534, 0.6052], ["Tb", 0.9701, 0.325, 0.6939], ["O", 0.0184, 0.0949, 0.6122], ["O", 0.2182, 0.9357, 0.8597], ["O", 0.7389, 0.6036, 0.7801], ["Tb", 0.8115, 0.0795, 0.574], ["Hf", 0.464, 0.2222, 0.5171], ["O", 0.2089, 0.7623, 0.3837], ["O", 0.4219, 0.045, 0.5601], ["O", 0.8268, 0.2795, 0.6123], ["O", 0.2668, 0.1977, 0.5416], ["O", 0.2586, 0.5614, 0.87], ["Tb", 0.4019, 0.529, 0.5108], ["O", 0.2542, 0.4648, 0.2394], ["O", 0.4171, 0.7323, 0.5612], ["O", 0.1289, 0.1746, 0.2468], ["Tb", 0.642, 0.9811, 0.7282], ["O", 0.4288, 0.8976, 0.8994], ["Tb", 0.2591, 0.5549, 0.7699], ["O", 0.0059, 0.4268, 0.7924], ["Hf", 0.2194, 0.8728, 0.3103], ["O", 0.9935, 0.8147, 0.6086], ["O", 0.6219, 0.0607, 0.8134], ["O", 0.3771, 0.5914, 0.341], ["O", 0.4716, 0.0888, 0.4436], ["O", 0.7145, 0.8203, 0.752], ["O", 0.1387, 0.5518, 0.6918], ["O", 0.8612, 0.9556, 0.3202], ["O", 0.2452, 0.7195, 0.2645], ["O", 0.0827, 0.469, 0.3397], ["O", 0.1039, 0.5661, 0.5865], ["O", 0.6767, 0.1947, 0.3485], ["Hf", 0.039, 0.7124, 0.442], ["O", 0.8542, 0.1457, 0.7494], ["Tb", 0.2024, 0.7317, 0.8823], ["Tb", 0.3755, 0.0253, 0.6522], ["O", 0.7156, 0.6895, 0.6483], ["Tb", 0.071, 0.9833, 0.5319], ["O", 0.0098, 0.7108, 0.7252], ["O", 0.8713, 0.5455, 0.3927], ["O", 0.3023, 0.4607, 0.5953], ["O", 0.7508, 0.9735, 0.6528], ["O", 0.6153, 0.4082, 0.3637], ["O", 0.6551, 0.6455, 0.397], ["O", 0.8322, 0.8753, 0.536], ["O", 0.4375, 0.6676, 0.6974], ["Tb", 0.8351, 0.2147, 0.8315], ["Hf", 0.0482, 0.2584, 0.4462], ["Hf", 0.0956, 0.3153, 0.2925], ["O", 0.1853, 0.3214, 0.7022], ["O", 0.5566, 0.4072, 0.7006], ["Tb", 0.4443, 0.699, 0.2582], ["Tb", 0.6856, 0.8266, 0.4564], ["O", 0.6011, 0.6174, 0.2783], ["O", 0.1647, 0.8611, 0.4966], ["Hf", 0.5931, 0.6126, 0.7208], ["Hf", 0.6871, 0.4987, 0.4461], ["Hf", 0.8931, 0.5328, 0.7849], ["O", 0.0965, 0.5679, 0.4632], ["Tb", 0.8461, 0.831, 0.8244], ["O", 0.2511, 0.7477, 0.7928], ["O", 0.2952, 0.1656, 0.6603], ["Hf", 0.8628, 0.3954, 0.3374], ["Hf", 0.3021, 0.636, 0.6291], ["H", 0.295, 0.2499, 0.2816], ["H", 0.2765, 0.4102, 0.2133], ["H", 0.1666, 0.6259, 0.2716], ["H", 0.0793, 0.0736, 0.2436], ["H", 0.6147, 0.7135, 0.9078], ["H", 0.9062, 0.0486, 0.9066], ["H", 0.5085, 0.8952, 0.8834], ["H", 0.2923, 0.5109, 0.8921]]}, "definitions": "The barrier for holes is the channel's valence edge less the insulator's, and that for electrons is the insulator's conduction edge less the channel's. By our own rule, the glass's valence edge passes over one filled level for every 20 anions, which in oxides usually puts it 0.2 to 0.7 eV under the highest, and with nitrogen can put it further. Its conduction edge passes over up to as many empty levels that are spread over fewer than ten atoms.", "run_times": ["r²SCAN and HSE06 on the channel in our DFT code, 2 runs (3 to 12 atoms): 8 to 30 s each on 16 vCPUs (AMD EPYC, Intel Xeon).", "melt, quench and vibrations of the glass with PET-MAD, 6 runs (99 atoms): 1,661 to 1,949 s each on 4 vCPUs (AMD EPYC).", "r²SCAN relaxation of the glass in our DFT code, 6 runs (99 atoms): 117 to 983 s each on 16 vCPUs (AMD EPYC, Intel Xeon).", "levels of the glass in our DFT code, once with HSE06 and twice with dielectric-dependent PBE0, 6 runs (99 atoms): 325 to 671 s each on 16 vCPUs (AMD EPYC, Intel Xeon).", "melt and quench of the film with PET-MAD, 16 runs (122 atoms): 697 to 2,411 s each on 4 vCPUs (AMD EPYC, Intel Xeon).", "relaxation of the sheet on the film with PET-MAD and D3, 16 runs (158 atoms): 283 to 1,664 s each on 4 vCPUs (AMD EPYC, Intel Xeon).", "r²SCAN+rVV10 relaxation of the stack in our DFT code, 16 runs (158 atoms): 76 to 209 s each on 16 vCPUs (AMD EPYC)."]}